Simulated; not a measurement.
{"series": "Permittivity and gap: perovskite PbTiO₃, as a (hkl) film at +2% biaxial strain", "what_changes": "the film's plane", "about": "These values are gathered from the members' own records, and the series may have further members that aren't given here. A pair of members is compared in the methods that have both. The methods disagree on it if two put it in opposite orders, each by more than any stated margin, and it's otherwise too close to tell if one is within that margin. Signs are counted likewise. A percentage is null where the mean size is within the margin. Agreement between methods doesn't show that they're right.", "quantities": [{"quantity": "1000 over the static permittivity normal to the film", "methods_and_checks": ["DFT in VASP at 0 K, in small ordered cells, from structures that the learned potential PET-MAD proposed. Each functional has its own relaxations. A ferroelectric cell's permittivity is that of one frozen domain. So a dopant or strain that makes it more polar can lower it here, and yet raise it at room temperature, by bringing the Curie point nearer. No such permittivity has a check against measurements. Of the checks against measurements that bear on such cells, r²SCAN+rVV10 passed 2 and missed 3, as the members' records say."], "members": [{"member": "(001)", "note": "By formal charges, its ions' shifts give a polarisation in µC/cm² of 53.7 in r²SCAN+rVV10, 54.6 in PBEsol and 49.9 in the LDA. Its own record lists a doubt.", "r²SCAN+rVV10": 8.1, "PBEsol": 8.3, "LDA": 6.4}, {"member": "(110)", "note": "By formal charges, its ions' shifts give a polarisation in µC/cm² of 58.8 in r²SCAN+rVV10, 59.8 in PBEsol and 49.6 in the LDA. Its own record lists a doubt.", "r²SCAN+rVV10": 13.5, "PBEsol": 13.9, "LDA": 6.7}, {"member": "(111)", "note": "By formal charges, its ions' shifts give a polarisation in µC/cm² of 53.3 in r²SCAN+rVV10, 53.6 in PBEsol and 48.6 in the LDA. Its own record lists a doubt.", "r²SCAN+rVV10": 6.4, "PBEsol": 7.0, "LDA": 5.4}], "agreement": {"margin": 0.3, "all methods": {"on_each_member's_sign": {"agree": 3, "disagree": 0}, "on_each_pair's_order": {"agree": 2, "disagree": 0, "too_close_to_tell": 1}}, "PBEsol against r²SCAN+rVV10": {"on_each_member's_sign": {"agree": 3, "disagree": 0}, "on_each_pair's_order": {"agree": 3, "disagree": 0}, "mean_difference": 0.4, "mean_absolute_difference_as_percent_of_the_mean_size": 4.3, "mean_absolute_difference_in_changes_between_members_as_percent_of_their_mean_size": 5.6}, "LDA against r²SCAN+rVV10": {"on_each_member's_sign": {"agree": 3, "disagree": 0}, "on_each_pair's_order": {"agree": 2, "disagree": 0, "too_close_to_tell": 1}, "mean_difference": -3.17, "mean_absolute_difference_as_percent_of_the_mean_size": 33.9, "mean_absolute_difference_in_changes_between_members_as_percent_of_their_mean_size": 81.7}}}, {"quantity": "1000 over the mean static permittivity", "methods_and_checks": ["DFT in VASP at 0 K, in small ordered cells, from structures that the learned potential PET-MAD proposed. Each functional has its own relaxations. A ferroelectric cell's permittivity is that of one frozen domain. So a dopant or strain that makes it more polar can lower it here, and yet raise it at room temperature, by bringing the Curie point nearer. No such permittivity has a check against measurements. Of the checks against measurements that bear on such cells, r²SCAN+rVV10 passed 2 and missed 3, as the members' records say."], "members": [{"member": "(001)", "note": "By formal charges, its ions' shifts give a polarisation in µC/cm² of 53.7 in r²SCAN+rVV10, 54.6 in PBEsol and 49.9 in the LDA. Its own record lists a doubt.", "r²SCAN+rVV10": 5.9, "PBEsol": 6.2, "LDA": 5.3}, {"member": "(110)", "note": "By formal charges, its ions' shifts give a polarisation in µC/cm² of 58.8 in r²SCAN+rVV10, 59.8 in PBEsol and 49.6 in the LDA. Its own record lists a doubt.", "r²SCAN+rVV10": 10.0, "PBEsol": 10.7, "LDA": 4.3}, {"member": "(111)", "note": "By formal charges, its ions' shifts give a polarisation in µC/cm² of 53.3 in r²SCAN+rVV10, 53.6 in PBEsol and 48.6 in the LDA. Its own record lists a doubt.", "r²SCAN+rVV10": 5.3, "PBEsol": 6.4, "LDA": 4.8}], "agreement": {"margin": 0.3, "all methods": {"on_each_member's_sign": {"agree": 3, "disagree": 0}, "on_each_pair's_order": {"agree": 0, "disagree": 2, "too_close_to_tell": 1}}, "PBEsol against r²SCAN+rVV10": {"on_each_member's_sign": {"agree": 3, "disagree": 0}, "on_each_pair's_order": {"agree": 2, "disagree": 0, "too_close_to_tell": 1}, "mean_difference": 0.7, "mean_absolute_difference_as_percent_of_the_mean_size": 9.9, "mean_absolute_difference_in_changes_between_members_as_percent_of_their_mean_size": 17.0}, "LDA against r²SCAN+rVV10": {"on_each_member's_sign": {"agree": 3, "disagree": 0}, "on_each_pair's_order": {"agree": 1, "disagree": 2}, "mean_difference": -2.27, "mean_absolute_difference_as_percent_of_the_mean_size": 32.1, "mean_absolute_difference_in_changes_between_members_as_percent_of_their_mean_size": 110.6}}}, {"quantity": "the permittivity between fields of ±1 MV/cm normal to the film", "methods_and_checks": ["DFT in VASP at 0 K, in small ordered cells, from structures that the learned potential PET-MAD proposed. Each functional has its own relaxations. Of the checks against measurements that bear on such cells, r²SCAN+rVV10 passed none and missed 1, as the members' records say."], "members": [{"member": "(001)", "note": "Its own record lists a doubt.", "r²SCAN+rVV10": 121.0, "PBEsol": 119.0, "LDA": 149.0}, {"member": "(110)", "note": "Its own record lists a doubt.", "r²SCAN+rVV10": 73.5, "PBEsol": 71.9, "LDA": 148.0}, {"member": "(111)", "note": "Its own record lists a doubt.", "r²SCAN+rVV10": 162.0, "PBEsol": 143.0, "LDA": 194.0}], "agreement": {"margin": 4.3, "all methods": {"on_each_member's_sign": {"agree": 3, "disagree": 0}, "on_each_pair's_order": {"agree": 2, "disagree": 0, "too_close_to_tell": 1}}, "PBEsol against r²SCAN+rVV10": {"on_each_member's_sign": {"agree": 3, "disagree": 0}, "on_each_pair's_order": {"agree": 3, "disagree": 0}, "mean_difference": -7.53, "mean_absolute_difference_as_percent_of_the_mean_size": 6.3, "mean_absolute_difference_in_changes_between_members_as_percent_of_their_mean_size": 19.7}, "LDA against r²SCAN+rVV10": {"on_each_member's_sign": {"agree": 3, "disagree": 0}, "on_each_pair's_order": {"agree": 2, "disagree": 0, "too_close_to_tell": 1}, "mean_difference": 44.8, "mean_absolute_difference_as_percent_of_the_mean_size": 37.7, "mean_absolute_difference_in_changes_between_members_as_percent_of_their_mean_size": 52.5}}}, {"quantity": "the gap, in eV", "methods_and_checks": ["DFT in VASP at 0 K, in small ordered cells, from structures that the learned potential PET-MAD proposed. Each functional has its own relaxations, but for the hybrids and any G₀W₀, which are on the r²SCAN+rVV10 structures. Of the checks against measurements that bear on such cells, HSE06 passed 1 and missed none, as the members' records say."], "members": [{"member": "(001)", "note": "Its own record lists a doubt.", "r²SCAN+rVV10": 2.41, "PBEsol": 2.07, "LDA": 1.83, "HSE06": 3.28, "dielectric-dependent hybrid": 3.16}, {"member": "(110)", "note": "Its own record lists a doubt.", "r²SCAN+rVV10": 2.34, "PBEsol": 2.02, "LDA": 1.9, "HSE06": 3.24, "dielectric-dependent hybrid": 3.13}, {"member": "(111)", "note": "Its own record lists a doubt.", "r²SCAN+rVV10": 2.16, "PBEsol": 1.86, "LDA": 1.75, "HSE06": 3.01, "dielectric-dependent hybrid": 2.89}], "agreement": {"margin": 0.02, "all methods": {"on_each_member's_sign": {"agree": 3, "disagree": 0}, "on_each_pair's_order": {"agree": 2, "disagree": 1}}, "PBEsol against r²SCAN+rVV10": {"on_each_member's_sign": {"agree": 3, "disagree": 0}, "on_each_pair's_order": {"agree": 3, "disagree": 0}, "mean_difference": -0.32, "mean_absolute_difference_as_percent_of_the_mean_size": 13.9, "mean_absolute_difference_in_changes_between_members_as_percent_of_their_mean_size": 16.0}, "LDA against r²SCAN+rVV10": {"on_each_member's_sign": {"agree": 3, "disagree": 0}, "on_each_pair's_order": {"agree": 2, "disagree": 1}, "mean_difference": -0.477, "mean_absolute_difference_as_percent_of_the_mean_size": 20.7, "mean_absolute_difference_in_changes_between_members_as_percent_of_their_mean_size": 68.0}, "HSE06 against r²SCAN+rVV10": {"on_each_member's_sign": {"agree": 3, "disagree": 0}, "on_each_pair's_order": {"agree": 3, "disagree": 0}, "mean_difference": 0.873, "mean_absolute_difference_as_percent_of_the_mean_size": 37.9, "mean_absolute_difference_in_changes_between_members_as_percent_of_their_mean_size": 20.0}, "dielectric-dependent hybrid against r²SCAN+rVV10": {"on_each_member's_sign": {"agree": 3, "disagree": 0}, "on_each_pair's_order": {"agree": 3, "disagree": 0}, "mean_difference": 0.757, "mean_absolute_difference_as_percent_of_the_mean_size": 32.9, "mean_absolute_difference_in_changes_between_members_as_percent_of_their_mean_size": 24.0}}}]}